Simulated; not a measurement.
{"formula": "TiBr2", "space_group": "P-3m1", "property": "effective masses", "method": {"name": "r²SCAN+U+rVV10 without spin–orbit coupling or phonons, as the bare bands' conductivity masses, averaged over each edge's carriers at 300 K", "program": "The DFT code and BoltzTraP2 26.3.1"}, "notes": ["A carrier's mass is the harmonic mean over directions.", "The distance to the next band is the least at one k-point, among the states within 0.1 eV of the edge.", "The masses are averaged over magnetic domains.", "The moments are held in their order, which a real crystal may have lost at 300 K. Another order, even of nearly the same energy, can halve or double a heavy mass.", "Values are capped at 50 mₑ. A heavier mass is only rough, and the interpolation's noise can make it far too light.", "These masses can depend strongly on the U, and with the same U two codes differed by a quarter in one of our tests. Real carriers in such a crystal may hop as small polarons, which are left out.", "The remaining notes are on the crystal's structure and ground state.", "In our tests on five chlorides and bromides, the gap in r²SCAN with a U was up to 1.5 eV too narrow.", "r²SCAN+U+rVV10 can choose the wrong magnetic order, or give one to a crystal that really has none."], "caution": "Some of these results are doubtful; see the notes after them.", "structure": {"cell": {"a": 3.894, "c": 6.214}, "sites": [["Ti", "1a", 0, 0, 0], ["Br", "2d", "1/3", "2/3", 0.2443]], "relaxed_in": "r²SCAN+U+rVV10 (U = 1.4 eV on Ti)", "starting_structure": "a calculated one from the Materials Project"}, "values": {"electron_mass_mₑ": 4.8, "electron_masses_by_direction_mₑ": {"in the ab plane": 3.2, "along c": "over 50"}, "electron_density_of_states_mass_mₑ": 5.3, "effective_density_of_conduction_states_at_300_K_per_cm3": 3.1e+20, "distance_to_the_next_conduction_band_of_its_spin_eV": 0.66, "hole_mass_mₑ": 6.6, "hole_masses_by_direction_mₑ": {"in the ab plane": 4.6, "along c": "over 50"}, "hole_density_of_states_mass_mₑ": 17, "effective_density_of_valence_states_at_300_K_per_cm3": 1.7e+21, "distance_to_the_next_valence_band_of_its_spin_eV": 0.0}, "ground_state": {"method": "r²SCAN+U+rVV10", "program": "dft", "energy_above_hull_meV_per_atom": 0, "magnetic_order": "antiferromagnetic"}, "notes_on_the_results": {"notes": ["Electrons: 3.25 mₑ in the ab plane and 140 along c, with a harmonic mean of 4.82. Their density-of-states mass, with all bands and valleys, is 5.32 mₑ. At the edge's own wavevector, the next band of its spin lies 0.71 eV higher. Among the states within 0.1 eV of the edge, that vertical distance falls to about 0.66 eV.", "Holes: 4.58 mₑ in the ab plane and 51 along c, with a harmonic mean of 6.58. Their density-of-states mass, with all bands and valleys, is 16.5 mₑ. At the edge's own wavevector, the next band of its spin lies 0.16 eV lower. Among the states within 0.1 eV of the edge, that vertical distance falls to zero.", "The magnetic cell is twice as large as the crystal's primitive cell. That folds the bands, so the next band can be the same one, brought from another wavevector.", "The remaining notes are on the crystal's structure and ground state.", "In its magnetic order, a distortion strains the crystal by up to 0.4%, which is averaged out in the structure that is given."], "on_the_method": {"known_error": "We have no test on magnets or on bands as narrow as its electrons' and holes', whose masses depend strongly on the functional and the U, and whose real carriers often hop as small polarons."}}, "run_times": {"this_property": ["r²SCAN+U+rVV10 single point with band energies, 6 runs (6 atoms, 288 k-points, spin-polarised): from 7 s (bands at 1 k-point) to 15 s (bands at 320 k-points) on 16 vCPUs (AMD EPYC), summing to 67 s.", "BoltzTraP2, band interpolation and Boltzmann transport (6 atoms, 6 bands, 614 irreducible k-points): 8 s on 4 vCPUs (Intel Xeon).", "Together these used 18 vCPU-minutes."]}}